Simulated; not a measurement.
{"formula": "LaCuZnIn", "space_group": "F-43m", "property": "Bader charges", "method": {"name": "r²SCAN, with Bader's analysis of the density", "program": "our DFT code", "known_error": "In our tests on over 100 crystals, our DFT code's and VASP's mean charges of an element differed by 0.01 e in the median, and by about 0.3 e at most, in perchlorates, where our DFT code's match a calculation with all the electrons."}, "notes": ["A Bader charge is not an oxidation state: in a salt it's usually smaller, and in an alloy it also counts how the atoms share the space.", "Our own script averages the atoms' charges, and gives any maximum of the density on a bond between two like atoms of a non-metal or metalloid to those atoms.", "Electrons between the atoms, as in an electride, count as an atom's unless the density has a maximum there."], "structure": {"cell": {"a": 6.94}, "sites": [["La", "4a", 0, 0, 0], ["Cu", "4c", 0.25, 0.25, 0.25], ["Zn", "4d", 0.75, 0.75, 0.75], ["In", "4b", 0.5, 0.5, 0.5]], "relaxed_in": "r²SCAN", "starting_structure": "a calculated one from the Alexandria database"}, "values": {"mean_charges_e": {"La": 1.28, "Cu": -0.58, "Zn": -0.43, "In": -0.27}, "mean_basin_volumes_Å3": {"La": 21.6, "Cu": 18.8, "Zn": 19.1, "In": 24.1}}, "ground_state": {"method": "r²SCAN", "program": "our DFT code", "energy_above_hull_meV_per_atom": 97, "magnetic_order": "none"}, "run_times": {"this_property": ["Our DFT code, r²SCAN single point with Bader charges (4 atoms, 14×14×14 k-mesh): 19 s on 4 vCPUs (AMD EPYC)."]}}